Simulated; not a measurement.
{"what": "The passage of one Rh atom through monolayer h-BN with a 21.8° tilt boundary of pentagons and heptagons, with N–N bonds.", "series": ["Metals through monolayer h-BN with a 21.8° tilt boundary of pentagons and heptagons, with N–N bonds (the metal changes)", "Rh through openings in monolayer h-BN (the opening changes)"], "method": "Plane-wave PAW DFT in our DFT code, with a smooth cutoff about 510 eV, Gaussian smearing of 0.01 eV, a dipole correction and a search for lower electronic states at each minimum and top. Structures, and every value that names no other method, are from r²SCAN+rVV10 on Γ alone, at its own lattice constant. The values of HSE06+rVV10, rev-vdW-DF2, RPBE are single points at those structures, and not their own minima or saddles. HSE06's rVV10 has our DFT code's own fitted damping. RPBE has no dispersion. The periodic cell is neutral, with one guest, and the sheet free-standing, with no substrate, metal film or field. Energies are static, with no zero-point or thermal terms, and with collinear spin and no spin–orbit coupling.", "search": "The learned potential PET-MAD-S 1.6 proposed the structures: it dropped the atom on up to ten spots of each face (or of one, where they're alike) and put it at 16 random places in the sheet, all within 2.3 Å of the defect's middle, and relaxed 9 ways through, of which 2 had their minima relaxed in DFT. The minima and tops given here were then relaxed in r²SCAN+rVV10, with every atom free and the cell fixed, the tops by a climbing elastic band. The atom was also dropped into the widest channel in r²SCAN+rVV10 itself. The path is the lowest over all those hops, which may be joined through copies by symmetry. Hops that looked far lower than the highest weren't climbed. No path was tried on which the atom stays behind in place of one of the sheet's, so a lower route may exist.", "lab_check": "The barriers are unchecked, as we found no measured one for a metal's passage through a known opening. Against related measurements, mostly on supported sheets or bulk crystals, r²SCAN+rVV10 missed two of our marks. Taking a top under the free atom's energy plus 0.3 eV as passable, it gave 4 of 5 reported outcomes (3 of them inferred with DFT's help), but not the only one that was blocked, Au at bilayer silica. For K on graphene it gave a binding 46% (0.46 eV) stronger, and a height just over 7% lower, than those on graphite, against marks of 25% and 7%. It met our marks on 6 bond lengths in graphene's holes (1.2% off on average; 4 are EXAFS fits of N-doped carbon powders) and on adatoms' sites and magnetism (5 of 6 right, but not Co's site).", "known_errors": "The search can miss a lower path or minimum. A second one, with other random starts and twice the effort, moved 5 of 58 random cases' barriers by over 0.1 eV: one down by 0.4 eV (53%), and four up by 8 to 14%. Another learned potential led DFT to a barrier over 0.1 eV lower in 2 of 27 (by 4 to 5%), and to such a deeper minimum in 1 of 28 (by 7% of its binding). Cells about twice as large moved 10 barriers by 0.05 eV on average (1.5% of their mean, but 45% of the smallest), and their binding energies by up to 7%, though the cases that depend most on the k-mesh weren't among them. In 4 cases VASP, on the same structures, differed by up to 0.02 eV in the barrier (at most 8%) and up to 0.13 eV in the binding energy (29% of that one).", "definitions": "A minimum counts if the guest has pulled none of the sheet's atoms from its place and lies within 3.1 Å of the defect's axis, or else only where no other was found. A landing is the lowest such one that an atom dropped from that side relaxed into, which can lie within the sheet, or at which the proposed paths stopped at over 0.5 Å from the middle on that side, if the way from there has the same top. A barrier is the path's top over that landing, so it leaves out the energy to get away again afterwards. The binding energy is the free atom's and the empty sheet's, less that of the deepest minimum that counts, which needn't lie on the path. A height is over the sheet's middle plane, as that lies about the atom. The solid metal is fcc Rh.", "empty_sheet": {"cell": "B48N48", "unstrained_lattice_constant_A": 2.499, "faces_are_alike": false, "widest_straight_channel_radius_to_the_nuclei_A": 1.58, "buckling_A": 2.12, "cell_moment_muB": {"r²SCAN+rVV10": 0.0, "HSE06+rVV10": 0.0, "rev-vdW-DF2": 0.0, "RPBE": 0.0}, "highest_filled_and_lowest_empty_level_from_the_upper_vacuum_eV": {"r²SCAN+rVV10": [-5.38, -2.06], "HSE06+rVV10": [-5.95, -1.81]}, "about": "The cell holds two opposed boundaries, 9.7 Å apart, and its sides were relaxed before the guest came. The second has the other element's like bonds, and the levels can be its."}, "free_atom_moment_muB": {"r²SCAN+rVV10": 3.0, "HSE06+rVV10": 3.0, "rev-vdW-DF2": 3.0, "RPBE": 3.0}, "outcome": "The highest hop stays outside the sheet, on one face, so the crossing itself is easier than the barrier.", "energies": {"barrier_from_above_eV": {"r²SCAN+rVV10": 1.31, "HSE06+rVV10": 1.68, "rev-vdW-DF2": 1.17, "RPBE": 1.26}, "barrier_from_below_eV": {"r²SCAN+rVV10": 1.78, "HSE06+rVV10": 1.81, "rev-vdW-DF2": 1.68, "RPBE": 2.0}, "binding_energy_eV": {"r²SCAN+rVV10": 1.7, "HSE06+rVV10": 1.27, "rev-vdW-DF2": 2.07, "RPBE": 1.56}, "top_over_the_free_atom_eV": {"r²SCAN+rVV10": 0.08, "HSE06+rVV10": 0.55, "rev-vdW-DF2": -0.39, "RPBE": 0.44}, "deepest_minimum_over_the_solid_metal_eV": {"r²SCAN+rVV10": 4.09}, "top_over_the_solid_metal_eV": {"r²SCAN+rVV10": 5.87}, "deepest_minimum_over_an_adatom_on_the_perfect_sheet_eV": {"r²SCAN+rVV10": -0.7, "HSE06+rVV10": -0.31, "rev-vdW-DF2": -0.74, "RPBE": -0.97}, "top_over_an_adatom_on_the_perfect_sheet_eV": {"r²SCAN+rVV10": 1.08, "HSE06+rVV10": 1.5, "rev-vdW-DF2": 0.94, "RPBE": 1.03}}, "agreement": {"barrier_from_above": "The 4 functionals span 0.51 eV (39% of r²SCAN+rVV10's value), and agree on the sign.", "binding_energy": "The 4 functionals span 0.80 eV (47% of r²SCAN+rVV10's value), and agree on the sign.", "top_over_the_free_atom": "The 4 functionals span 0.94 eV, and differ in sign."}, "rates": {"about": "log₁₀ of the passages a second of an atom at the upper landing, by Arrhenius's law with an assumed, and not calculated, attempt frequency of 10¹³ per second. It leaves out getting away on the far side, and the atom's leaving by easier ways.", "at_100_C": {"r²SCAN+rVV10": -4.7, "HSE06+rVV10": -9.7, "rev-vdW-DF2": -2.8, "RPBE": -4.0, "spread_in_decades": 6.9}, "at_400_C": {"r²SCAN+rVV10": 3.2, "HSE06+rVV10": 0.4, "rev-vdW-DF2": 4.2, "RPBE": 3.6, "spread_in_decades": 3.8}}, "landing_from_above": {"height_A": 1.96, "nearest_neighbours_A": {"B": [2.1], "N": [2.29, 2.29]}, "guest_hirshfeld_moment_muB": 0.93, "guest_bader_charge_e": 0.08, "largest_move_of_a_sheet_atom_A": 0.17, "cell_moment_muB": {"r²SCAN+rVV10": 1.0, "HSE06+rVV10": 1.0, "rev-vdW-DF2": 1.0, "RPBE": 1.0}, "highest_filled_and_lowest_empty_level_from_the_upper_vacuum_eV": {"r²SCAN+rVV10": [-4.02, -2.62], "HSE06+rVV10": [-4.67, -2.35]}}, "landing_from_below": {"height_A": -1.98, "nearest_neighbours_A": {"N": [1.9, 1.9]}, "guest_hirshfeld_moment_muB": 0.86, "guest_bader_charge_e": 0.66, "sheet_bonds_opened": ["N–N from 1.43 to 2.52 Å"], "largest_move_of_a_sheet_atom_A": 1.1, "cell_moment_muB": {"r²SCAN+rVV10": 1.0, "HSE06+rVV10": 1.0, "rev-vdW-DF2": 1.0, "RPBE": 1.0}, "highest_filled_and_lowest_empty_level_from_the_upper_vacuum_eV": {"r²SCAN+rVV10": [-4.95, -4.25], "HSE06+rVV10": [-5.84, -3.67]}}, "top_of_the_path": {"height_A": 1.81, "nearest_neighbours_A": {"N": [1.92, 2.24], "B": [2.17]}, "guest_hirshfeld_moment_muB": 0.58, "guest_bader_charge_e": 0.3, "sheet_bonds_opened": ["N–N from 1.43 to 1.97 Å"], "largest_move_of_a_sheet_atom_A": 0.71, "cell_moment_muB": {"r²SCAN+rVV10": 1.0, "HSE06+rVV10": 1.0, "rev-vdW-DF2": 1.0, "RPBE": 1.0}, "highest_filled_and_lowest_empty_level_from_the_upper_vacuum_eV": {"r²SCAN+rVV10": [-4.43, -3.5], "HSE06+rVV10": [-5.13, -2.99]}, "energy_of_bending_the_sheet_alone_eV": 2.16}, "path": {"about": "From above to below, in r²SCAN+rVV10. Energies count from the landing from above, and the images' include the smearing's entropy.", "steps": [{"minimum_eV": 0.0, "height_A": 1.96, "nearest_neighbours_A": {"B": [2.1], "N": [2.29, 2.29]}}, {"hop": "climbed", "top_eV": 1.31, "images_height_A": [1.96, 1.91, 2.05, 1.98, 1.97, 1.94, 1.81, 1.51, 1.52], "images_eV": [0.0, 0.34, 0.37, 0.32, 0.16, 0.21, 1.3, 0.56, 0.54], "images_cell_moment_muB": [1.0, 1.0, 1.0, 1.0, 1.0, 1.0, 1.0, 1.0, 1.0], "its_dips_relaxed": [{"minimum_eV": 0.09, "height_A": 1.93, "nearest_neighbours_A": {"B": [2.14, 2.43], "N": [2.19]}}]}, {"minimum_eV": 0.54, "height_A": 1.52, "nearest_neighbours_A": {"N": [1.91, 2.06], "B": [2.14]}}, {"hop": "climbed", "top_eV": 1.16, "images_height_A": [1.52, 1.5, 1.39, 1.03, 0.81, 0.72], "images_eV": [0.54, 0.56, 0.75, 1.16, 1.08, 1.06], "images_cell_moment_muB": [1.0, 1.0, 1.0, 1.0, 1.0, 1.0]}, {"minimum_eV": 1.06, "height_A": 0.72, "nearest_neighbours_A": {"N": [1.95, 1.97, 2.02], "B": [2.03, 2.17]}}, {"hop": "climbed", "top_eV": 1.27, "images_height_A": [0.72, 0.62, 0.3, -0.83, -1.19, -1.67, -1.98], "images_eV": [1.06, 1.09, 1.27, 0.78, 0.57, -0.06, -0.48], "images_cell_moment_muB": [1.0, 1.0, 1.0, 1.0, 1.0, 1.0, 1.0]}, {"minimum_eV": -0.48, "height_A": -1.98, "nearest_neighbours_A": {"N": [1.9, 1.9]}}], "crosses_this_far_from_the_axis_A": 0.4, "higher_paths_tops_eV": [1.71]}, "structures": {"about": "Cartesian positions in Å, from r²SCAN+rVV10, of the guest and of 24 of the sheet's atoms about its way.", "cell": [[13.253, 0.0, 0.0], [0.0, 19.338, 0.0], [0.0, 0.0, 14.0]], "empty": ["N -3.33 2.40 -0.68", "B -2.83 1.11 -0.91", "B -5.09 0.00 -0.78", "N -1.46 0.71 -0.86", "N 0.97 1.36 -0.62", "B -0.44 1.68 -0.63", "N -0.94 3.06 -0.43", "B -2.35 3.40 -0.40", "B 1.88 2.52 -0.53", "B 3.79 -1.11 -0.91", "B -2.35 -3.40 -0.40", "N -0.94 -3.06 -0.43", "N 2.93 0.00 -1.04", "B -0.01 -4.13 -0.19", "N -1.46 -0.71 -0.86", "B -0.44 -1.68 -0.63", "N 0.97 -1.36 -0.62", "B 1.54 0.00 -0.78", "N 1.41 -3.86 -0.24", "B 1.88 -2.52 -0.53", "N 3.30 -2.40 -0.68", "N -3.33 -2.40 -0.68", "B -2.83 -1.11 -0.91", "N -3.70 0.00 -1.04"], "landing_from_above": ["Rh 0.94 0.00 1.21", "N -3.33 2.39 -0.70", "B -2.84 1.11 -0.99", "B -5.09 0.00 -0.82", "N -1.46 0.72 -0.97", "N 0.96 1.37 -0.63", "B -0.46 1.67 -0.63", "N -0.94 3.04 -0.39", "B -2.35 3.39 -0.38", "B 1.89 2.52 -0.51", "B 3.80 -1.10 -1.01", "B -2.35 -3.39 -0.38", "N -0.94 -3.04 -0.40", "N 2.95 0.00 -1.21", "B -0.01 -4.11 -0.14", "N -1.46 -0.72 -0.97", "B -0.46 -1.67 -0.63", "N 0.96 -1.37 -0.63", "B 1.58 0.00 -0.79", "N 1.41 -3.84 -0.20", "B 1.89 -2.52 -0.51", "N 3.30 -2.39 -0.71", "N -3.33 -2.39 -0.70", "B -2.84 -1.11 -0.99", "N -3.70 0.00 -1.12"], "landing_from_below": ["Rh -0.84 -0.01 -3.10", "N -3.31 2.35 -0.66", "B -2.82 1.19 -1.34", "B -5.02 0.00 -0.91", "N -1.46 1.25 -1.82", "N 0.92 1.40 -0.88", "B -0.48 1.87 -1.00", "N -0.94 3.10 -0.37", "B -2.36 3.38 -0.31", "B 1.86 2.53 -0.63", "B 3.78 -1.11 -0.97", "B -2.36 -3.38 -0.29", "N -0.94 -3.10 -0.35", "N 2.91 0.00 -1.13", "B 0.00 -4.13 -0.06", "N -1.46 -1.26 -1.81", "B -0.48 -1.87 -0.99", "N 0.92 -1.40 -0.87", "B 1.48 0.00 -1.00", "N 1.40 -3.85 -0.22", "B 1.86 -2.53 -0.61", "N 3.29 -2.39 -0.72", "N -3.31 -2.35 -0.64", "B -2.82 -1.20 -1.33", "N -3.64 0.00 -1.39"], "top_of_the_path": ["Rh -1.38 -0.88 0.88", "N -3.33 2.34 -0.21", "B -2.85 1.05 -0.44", "B -5.08 0.00 -0.75", "N -1.47 0.73 -0.15", "N 0.95 1.37 -0.58", "B -0.42 1.71 -0.31", "N -0.93 3.07 -0.15", "B -2.36 3.37 -0.05", "B 1.87 2.53 -0.49", "B 3.79 -1.09 -0.99", "B -2.37 -3.44 -0.66", "N -0.94 -3.12 -0.62", "N 2.93 0.02 -1.08", "B 0.00 -4.17 -0.34", "N -1.42 -0.83 -1.35", "B -0.43 -1.75 -0.88", "N 0.99 -1.39 -0.84", "B 1.52 -0.01 -0.85", "N 1.41 -3.88 -0.42", "B 1.89 -2.54 -0.71", "N 3.31 -2.40 -0.82", "N -3.34 -2.43 -1.00", "B -2.81 -1.12 -1.12", "N -3.67 0.02 -0.95"]}, "run_times": ["relaxation with r²SCAN+rVV10 in our DFT code (2 atoms): 4 s on 8 vCPUs (AMD EPYC).", "starting structures, relaxed by the learned potential PET-MAD-S 1.6 (96 atoms): 104 s on 4 vCPUs (AMD EPYC).", "relaxation with r²SCAN+rVV10 in our DFT code (96 atoms): 42 s on 16 vCPUs (AMD EPYC).", "r²SCAN+rVV10 relaxations in our DFT code, with searches for lower electronic states, 21 runs (96 to 97 atoms): 32 to 425 s each on 16 vCPUs (AMD EPYC, Intel Xeon).", "a search for resting places and paths, by the learned potential PET-MAD-S 1.6 (97 atoms): 3,350 s on 8 vCPUs (AMD EPYC).", "r²SCAN+rVV10 climbing elastic band in our DFT code, with a search for lower electronic states at its top, 11 runs (97 atoms): 762 to 1,649 s each on 16 vCPUs (AMD EPYC).", "single points in our DFT code, with searches for lower electronic states, by r²SCAN+rVV10, rev-vdW-DF2, RPBE, 5 runs (1 to 97 atoms): 53 to 225 s each on 16 vCPUs (AMD EPYC).", "HSE06+rVV10 single point in our DFT code, started from r²SCAN+rVV10's, with searches for lower electronic states, 5 runs (1 to 97 atoms): 14 to 37 s each on one H200.", "single points in our DFT code, with searches for lower electronic states, by r²SCAN+rVV10 (96 atoms): 62 s on 16 vCPUs (AMD EPYC).", "r²SCAN+rVV10 relaxation of the solid metal in our DFT code (1 atoms): 10 s on 8 vCPUs (AMD EPYC)."]}